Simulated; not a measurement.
{"formula": "C3H3MnNaO6", "space_group": "P2_13", "property": "electric field gradients and quadrupole couplings", "method": {"name": "r²SCAN+U+rVV10 (U = 1.7 eV on Mn)", "program": "dft", "known_error": "In our tests on 74 crystals, none a known magnet or with a U, 83 quadrupole couplings lay typically 10% from the measured ones, but small ones can be far off, and in four salts with nearly degenerate d orbitals Fe's Mössbauer splittings were mostly 1.6 to 3 times too large."}, "notes": ["The gradients are for atoms at rest. Vzz is the tensor's principal value of largest size. A coupling is the size of eQVzz/h, for the isotope's tabulated quadrupole moment Q (Stone, IAEA, INDC(NDS)-0833, 2021). A site's number counts its element's sites in the structure's order.", "The gradients are those of the magnetic state, whose order, uneven filling of the orbitals or slight distortion can give a site a gradient or an asymmetry that the structure's symmetry forbids. Where it makes a site's atoms differ, the largest is given. An NQR line leaves out the hyperfine field of that order, which would split it.", "Our tests had no ²H. Where water or a CH₃, NH₃ or NH₄ group turns, a measured coupling is an average, and can be far smaller.", "The remaining notes are on the crystal's structure and ground state.", "In our tests on oxides of divalent Mn or Ni, the gap in r²SCAN with a U was mostly too narrow, by up to 1.8 eV.", "r²SCAN+U+rVV10 can choose the wrong magnetic order, or give one to a crystal that really has none."], "caution": "The crystal's structure or ground state is in some doubt; see the notes after the results.", "values": {"sites": {"Na": {"Vzz_1e21_V_per_m2": 0.79, "asymmetry": 0.0, "Vzz_axis": "along ⟨111⟩", "isotope": "23Na", "quadrupole_coupling_size_MHz": 1.99, "highest_NQR_line_MHz": 0.996}, "Mn": {"Vzz_1e21_V_per_m2": 0.91, "asymmetry": 0.0, "isotope": "55Mn", "quadrupole_coupling_size_MHz": 7.3, "highest_NQR_line_MHz": 2.19}, "H": {"Vzz_1e21_V_per_m2": 2.5, "asymmetry": 0.04, "isotope": "2H", "quadrupole_coupling_size_MHz": 0.173, "highest_NQR_line_MHz": 0.131}, "C": {"Vzz_1e21_V_per_m2": 4.01, "asymmetry": 0.41}, "O1": {"Vzz_1e21_V_per_m2": -12.5, "asymmetry": 0.54, "isotope": "17O", "quadrupole_coupling_size_MHz": 7.71, "highest_NQR_line_MHz": 2.2}, "O2": {"Vzz_1e21_V_per_m2": -12.0, "asymmetry": 0.6, "isotope": "17O", "quadrupole_coupling_size_MHz": 7.45, "highest_NQR_line_MHz": 2.1}}}, "structure": {"cell": {"a": 9.063}, "sites": [["Na", "4a", 0.0603, 0.0603, 0.0603], ["Mn", "4a", 0.6236, 0.6236, 0.6236], ["H", "12b", -0.0031, 0.9346, 0.7125], ["C", "12b", 0.0203, 0.2096, 0.3896], ["O", "12b", 0.0403, 0.0947, 0.3155], ["O", "12b", 0.0472, 0.8228, 0.1535]], "relaxed_in": "r²SCAN+U+rVV10 (U = 1.7 eV on Mn)", "starting_structure": "a measured one from the Crystallography Open Database"}, "ground_state": {"method": "r²SCAN+U+rVV10", "program": "dft", "energy_above_hull_meV_per_atom": 138, "magnetic_order": "antiferromagnetic", "kind_of_order_is_decided_in_this_method": false}, "notes_on_the_results": {"notes": ["Among the atoms of Na, Vzz lies along 4 different directions.", "The remaining notes are on the crystal's structure and ground state.", "Its volume ends 7% smaller than in the measured structure from which it began.", "The magnetic order is undecided, since the lowest states are too close to rank with confidence.", "The gap depends on the order: in r²SCAN+U+rVV10 and on the same k-points, another state, with a net moment of 5.0 μB per formula unit, has a gap that is 0.09 eV narrower."]}, "run_times": {"this_property": ["r²SCAN+U+rVV10 single point with electric field gradients (56 atoms, 54 k-points, spin-polarised): 2.6 min on 16 vCPUs (AMD EPYC)."]}}